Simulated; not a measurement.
{"film": "amorphous In–Zn oxide (In:Zn = 5:1)", "defect": "one added H", "method": "Plane-wave PAW DFT in VASP 6.6.1, with the potentials In_d, Ga_d_GW, Zn, O and H, at 450 eV, in a periodic amorphous cell of about 72 metal atoms, made self-consistent at the one k-point (¼, ¼, ¼). Each run begins with a rough one in PBEsol, which in a charged cell gives a BRMIX warning, as it starts from neutral atoms. Every run is a single point at a structure that r²SCAN relaxed in our DFT code, in a cell that a learned potential had quenched. A defect's structure is a minimum from a search about one site. It needn't be the lowest there, nor its charge the stable one. The cell has one defect for about 100 O, and a uniform background cancels any charge. Its O are matched to the perfect film's by the least movement, which also names any vacant site, and a distance from the defect is from the nearest of that site and its H. r²SCAN and LAK are meta-GGAs, and HSE06 is a screened hybrid. A shift is a core electron's binding energy, as XPS sees it, less its element's mean in the perfect cell. An initial-state shift has no hole, and is that of the depth of r²SCAN's 1s level, for the metals too. A shift with the hole comes from the cost in total energy of taking an electron from one atom's O 1s, In 3d, Ga 2p or Zn 2p shell and out of the cell, while the valence electrons relax, without spin, and the atoms and the other core electrons are held. That cost less the 1s level's depth is set against its mean over eight O, or two atoms of that metal, drawn at random from the perfect cell, and the difference is added to the initial-state shift. A defect's cell is aligned with the perfect one on the levels of the half of the atoms that lie furthest from the defect. The atoms described are any hydroxyl's O, the nearest metal to any H on metal and, where electrons are trapped, the nearby metal or pair of metals whose spheres gain most s electrons in r²SCAN. Beside an H, those must also match the metals that hold the electrons in our DFT code. If that leaves no O or no metal, the most changed one is added, which is that within 4 Å whose 1s level the defect moves most, up or down. In, Ga and Zn count as bonded to O within 2.65, 2.35 and 2.5 Å, and to H within 2.45, 2.2 and 2.25, and H to O within 1.3.", "film's_making": "The film is modelled by 7 cubic, periodic and stoichiometric cells of 174 atoms, with no surface and no hydrogen of their own. A learned potential cooled each from a melt, at 30 K/ps from 1,900 to 700 K, at no pressure. Most compositions were cooled more slowly, but those like this one then tend to crystallise. 1 more of this film's cells was dropped for beginning to crystallise. r²SCAN relaxed the cells to zero pressure, though a cube keeps a shear stress of about 1 GPa, and aged them: it put a vacancy (neutral, and +2) or a proton at each O, or a hydride beside each metal atom, relaxed, undid that and relaxed again, and kept any form that was over 0.04 eV lower with no O–O or metal–metal bond. A wider search can still find lower ones. A sputtered or ALD film isn't made so, and its structure may differ.", "known_errors": "An initial-state shift can have the wrong sign beside a defect: in our first 450 or so defects, r²SCAN's hole added 0.4 to 1.0 eV at a hydroxyl, and took 0.3 to 1.0 eV from a metal with trapped electrons, 0.2 ± 0.1 from a hydride's metal and 0.1 ± 0.2 from an O beside a vacancy. Beside a charged defect that was alone, with no free carriers, the shifts would be roughly 0.2 eV higher for each positive charge and lower for each negative one, which can be 100% of them, and that isn't added. The few drawn atoms leave the zero of the shifts with a hole unsure by about 0.04 eV, or 8% of a shift of 0.5 eV. In five defects' cells, a cutoff of 600 eV or four k-points moved r²SCAN's shifts by at most 0.01 eV, or 2% of their mean size. Between gases, such shifts were within about 5% of those of PySCF with all electrons, though each metal had only two or three gases. No larger cell was tried, and no second code has repeated a film.", "lab_check": "Against hydroxyls' measured O 1s shifts in eight crystalline hydroxides and oxyhydroxides, r²SCAN's were 14% (0.16 eV) off on average, mostly too small, which passes our bar of 25%. LAK's and HSE06's were 12% off. In amorphous InGaZnO₄, ZnGa₂O₄ and ZnAl₂O₄, seven separations of O 1s from a metal's line, less the same in that metal's own oxide, were 92% (0.23 eV) off in r²SCAN, which misses that bar, though the sources themselves scatter by 0.1 to 0.3 eV. The shifts of metal–metal bonds in GaSe and InSe had the right sign and were 33% too small, but are too few for a test. No shift at a vacancy or a hydride was checked.", "series": "XPS shifts: added H atoms in amorphous In–Zn oxide (In:Zn = 5:1)", "cell": {"name": "cell 1, site 137", "atoms_with_no_defect": "In60 Zn12 O102", "side_Å": 13.3, "film's_density_g/cm³": 6.63}, "charge": "+1", "hydrogen_is": "a hydroxyl", "atoms_within_4_Å_of_the_defect_or_described_below,_by_their_numbers_in_this_cell,_xyz_in_Å": "H 174: 0.00 0.00 0.00; O 166: -0.13 0.93 -0.34; O 137: 0.24 -1.68 0.27; In 31: -1.37 0.58 -2.01; O 113: 0.54 0.57 2.52; In 15: -0.42 -1.40 2.22; O 78: -2.42 -0.80 1.09; In 26: 1.97 1.52 -1.28; In 19: -0.25 2.52 1.31; In 39: 2.05 -1.74 -0.94; O 154: 1.70 -0.30 -2.43; O 139: 2.99 0.05 -0.07; O 85: -1.75 -1.48 -2.04; In 50: -1.85 -2.47 -0.16; O 92: 1.80 2.57 0.62; In 27: 2.59 0.75 1.81; O 95: -3.04 1.32 -1.09; In 56: -3.51 0.96 0.83; O 102: -2.31 2.48 1.71; O 110: 0.80 3.03 -2.25", "atoms": [{"line": "O 1s of atom 166", "is": "a hydroxyl's O", "neighbours_(and_how_many_O_each_metal_has)": "In at 2.10 Å (4 O), In at 2.29 Å (6 O), In at 2.38 Å (6 O); H at 1.002 Å", "from_the_defect_Å": 1.0, "in_the_perfect_film": "In at 2.02 Å (4 O), In at 2.12 Å (6 O), In at 2.18 Å (6 O)", "moved_from_there_Å": 0.2, "initial-state_shift_in_r²SCAN_eV": 0.92, "of_which_the_change_from_the_perfect_film_eV": 1.35, "shift_with_the_hole_eV": {"r²SCAN": 1.56, "LAK": 1.7, "HSE06": 1.56}}, {"line": "In 3d of atom 31", "is": "the most changed metal within 4 Å", "neighbours": "O at 2.01, 2.04, 2.09 and 2.10 Å; nearest metal In at 3.16 Å", "from_the_defect_Å": 2.5, "in_the_perfect_film": "O at 2.02, 2.05, 2.06 and 2.11 Å; nearest metal In at 3.20 Å", "moved_from_there_Å": 0.18, "initial-state_shift_in_r²SCAN_eV": 0.14, "of_which_the_change_from_the_perfect_film_eV": 0.32, "shift_with_the_hole_eV": {"r²SCAN": 0.22, "LAK": 0.19, "HSE06": 0.24}}], "other_atoms_within_4_Å": {"columns": "the atom (and its neighbours), its distance from the defect in Å, its initial-state shift in r²SCAN, and the change in that from the perfect film, in eV", "rows": ["O 137 (In3) 1.72 -0.11 0.17", "O 113 (In4) 2.65 0.46 0.07", "In 15 (6 O, was 5 O) 2.65 0.08 0.02", "O 78 (In4) 2.77 -0.11 -0.15", "In 26 (6 O) 2.80 -0.24 0.12", "In 19 (6 O) 2.85 0.32 0.28", "In 39 (5 O) 2.85 -0.28 -0.20", "O 154 (In3) 2.98 -0.41 -0.17", "O 139 (In3, was In4) 2.99 -0.39 -0.45", "O 85 (In4) 3.07 0.03 -0.05", "In 50 (6 O) 3.09 -0.47 0.00", "O 92 (In4) 3.20 0.10 0.15", "In 27 (5 O) 3.25 0.19 -0.08", "O 95 (In3) 3.49 -0.29 0.06", "In 56 (5 O) 3.73 0.01 -0.03", "O 102 (In3Zn) 3.80 0.24 0.04", "O 110 (In3) 3.85 -0.25 0.09"]}, "initial-state_shifts_in_r²SCAN_of_the_cell's_101_O_other_than_a_hydroxyl's": {"mean_change_from_the_perfect_film_of_the_10_within_4_Å_eV": -0.03, "greatest_eV": {"here": 0.74, "at_the_same_sites_in_the_perfect_film": 0.69}, "number_over_+0.8_eV": {"here": 0, "at_the_same_sites_in_the_perfect_film": 0}}, "rough_addition_to_the_shifts_beside_the_defect_if_it_were_alone,_with_no_background_or_free_carriers,_as_a_point_charge_in_the_film's_calculated_static_permittivity_eV": 0.16, "mean_seconds_for_one_hole_on_16_vCPUs,_with_the_last_two_starting_from_r²SCAN's_orbitals": {"the start in PBEsol": 280, "r²SCAN": 418, "LAK": 636, "HSE06": 2818}, "run_times": ["r²SCAN ground state, with core levels and field gradients, in VASP, 2 runs (174 to 175 atoms): 580 to 740 s each on 16 vCPUs (AMD EPYC, Intel Xeon).", "single points with a core hole in r²SCAN, then LAK, then HSE06, in VASP, 2 runs (175 atoms): 3,872 to 4,436 s each on 16 vCPUs (AMD EPYC).", "LAK ground state, with core levels and field gradients, in VASP (175 atoms): 839 s on 16 vCPUs (AMD EPYC).", "HSE06 ground state, with core levels and field gradients, in VASP (175 atoms): 2,017 s on 16 vCPUs (AMD EPYC)."]}